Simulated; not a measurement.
{"material": "amorphous Hf₀.₉Zr₀.₁O₁.₇₁N₀.₁₉ on Si", "family": "amorphous insulators on silicon, germanium and other cubic channels", "design": {"channel": "Si", "host": "Hf", "guest": "Zr", "share": 0.1, "nitrogen": 0.1}, "what": "one periodic stack of amorphous Hf₀.₉Zr₀.₁O₁.₇₁N₀.₁₉ and Si(001), with two interfaces", "formula": "Hf35Zr4N10O79Si88", "method": "A stack is periodic, with two abrupt interfaces on Si(001), and has no native oxide, interlayer, hydrogen or fixed charge. The insulator has just enough extra anions to take the electrons of the faces' cut bonds. The insulator was melted and quenched between the faces by the learned potential PET-MAD, with every mass set to 25 u, under restraints that keep the channel whole, its back bonds free of anions, the anions apart and the film unpolarised. Then r²SCAN relaxed it for up to about eight steps at one k-point, with the channel's inner planes held, and lined up the two sides by the potentials at their atoms. The insulator's edges are medians over 6 cells of the glass alone, which PET-MAD quenched and r²SCAN relaxed. They are from PBE0 with 1/ε∞ of exact exchange, in one snapshot of PET-MAD's zero-point and 300 K vibrations. The channel's edges are HSE06's at r²SCAN's lattice, with the valence edge raised as spin–orbit coupling raises r²SCAN's. The code is our DFT code, but for the channel's lattice and spin–orbit shift and the glass's ε∞, which are VASP's.", "check_against_measurements": {"summary": "This method failed its check, against internal photoemission from one group on 12 channels and photoemission from seven groups on silicon. Between channels, a change in the insulator's conduction edge over the channel's valence edge was 0.68 eV off (root mean square), where 0.5 was allowed and predicting no change gives 0.70. A change of insulator was 0.69 eV off for electrons, against 0.64, and 0.87 for holes, against 0.92. Without silica, both were about twice as far off as predicting no change. Against internal photoemission, the conduction edges of insulators other than silica lay 0.5 eV too low on silicon, on average, and 0.5 eV too high on germanium. Barriers for holes were 0.7 eV too high on average, and Al₂O₃'s and HfO₂'s on silicon 0.9 to 2.3 eV too high. Nine of the alloy channels weren't compared, SiGe among them. The channel's gap, which the barrier for electrons subtracts, is unchecked, as are the density, the permittivity and the bonds.", "properties": {}}, "caveats": ["The potential feels no long-range field, and it sets where the ions near the interface end up, and so the interface's dipole. Melting eight pairs again in r²SCAN moved their mean barriers by up to 0.7 eV, and the standard errors leave that out.", "A stack has a gap if r²SCAN gives it over 0.3 eV at its one k-point. The others are averaged in, and the mean is unsound if they are the majority.", "By our own rule, a cell is partly crystallised if its cations' strongest Bragg peak is over half a perfect crystal's. Glassy ones have 0.15 to 0.4 of it, and some lie between.", "The hybrid's gaps of these glasses can miss those of real films by about 2 eV either way. Silica's is 9.9 eV against a measured 8.9 (Afanas'ev and Stesmans, 2000)."], "against_photoemission": "This very pair wasn't compared. In the check's HfO₂ on Si, the insulator's conduction edge over the channel's valence edge is 0.65 eV below the median of 3 series of measurements (whose values span 0.1 eV), and the barrier for holes is 1.12 eV above the median of 6 series of measurements (whose values span 0.6 eV). In the check's Hf₀.₉Si₀.₁O₂ on Si, the insulator's conduction edge over the channel's valence edge is 0.25 eV below one group's measured value, and the barrier for holes is 0.63 eV above one group's measured value. Nitrogen moves the valence edge, and this design may miss by another amount.", "this_stack": {"electron_barrier_ev": 1.514, "hole_barrier_ev": 2.51, "r2scan_gap_at_one_k_point_ev": 1.238}, "mean_of_all_stacks": {"electron_barrier_ev": 1.39, "hole_barrier_ev": 2.634, "percent_with_a_gap": 90.0}, "partly_crystallised": false, "strongest_bragg_peak_of_the_cations": 0.345, "mean_atom_of_the_channel_faces": {"bonds_to_insulator_anions": 2.062, "bonds_to_insulator_cations": 0.062, "bonds_along_the_face": 0.0, "share_with_under_four_bonds": 0.0}, "largest_force_left_ev_angstrom": 0.044, "quench_ps": 13.8, "structure_from_learned_potential": {"lattice_angstrom": [[10.88, 0.0, 0.0], [0.0, 10.88, 0.0], [0.0, 0.0, 29.668]], "sites_fractional": [["Si", 1.0, 0.9992, 0.4684], ["Si", 0.2144, 0.2347, 0.4637], ["Si", 0.9918, 0.4814, 0.4582], ["Si", 0.2782, 0.7656, 0.4559], ["Si", 0.4752, 0.9786, 0.4557], ["Si", 0.7781, 0.2821, 0.46], ["Si", 0.485, 0.4969, 0.4559], ["Si", 0.7733, 0.7775, 0.4607], ["Si", 0.1227, 0.3708, 0.4112], ["Si", 0.3651, 0.1291, 0.4164], ["Si", 0.1226, 0.877, 0.4178], ["Si", 0.3792, 0.6282, 0.4079], ["Si", 0.6233, 0.374, 0.4142], ["Si", 0.8792, 0.125, 0.4177], ["Si", 0.6254, 0.8746, 0.4132], ["Si", 0.8777, 0.6283, 0.4162], ["Si", 0.9978, 0.2452, 0.3669], ["Si", 0.2458, 0.0008, 0.3688], ["Si", 0.0022, 0.7513, 0.3689], ["Si", 0.2488, 0.4992, 0.3665], ["Si", 0.4981, 0.2474, 0.3687], ["Si", 0.752, 0.0039, 0.3689], ["Si", 0.5051, 0.7528, 0.365], ["Si", 0.7492, 0.5031, 0.3687], ["Si", 0.125, 0.125, 0.3209], ["Si", 0.375, 0.375, 0.3209], ["Si", 0.125, 0.625, 0.3209], ["Si", 0.375, 0.875, 0.3209], ["Si", 0.625, 0.125, 0.3209], ["Si", 0.875, 0.375, 0.3209], ["Si", 0.625, 0.625, 0.3209], ["Si", 0.875, 0.875, 0.3209], ["Si", 0.0, 0.0, 0.275], ["Si", 0.25, 0.25, 0.275], ["Si", 0.0, 0.5, 0.275], ["Si", 0.25, 0.75, 0.275], ["Si", 0.5, 0.0, 0.275], ["Si", 0.75, 0.25, 0.275], ["Si", 0.5, 0.5, 0.275], ["Si", 0.75, 0.75, 0.275], ["Si", 0.125, 0.375, 0.2292], ["Si", 0.375, 0.125, 0.2292], ["Si", 0.125, 0.875, 0.2292], ["Si", 0.375, 0.625, 0.2292], ["Si", 0.625, 0.375, 0.2292], ["Si", 0.875, 0.125, 0.2292], ["Si", 0.625, 0.875, 0.2292], ["Si", 0.875, 0.625, 0.2292], ["Si", 0.0, 0.25, 0.1834], ["Si", 0.25, 0.0, 0.1834], ["Si", 0.0, 0.75, 0.1834], ["Si", 0.25, 0.5, 0.1834], ["Si", 0.5, 0.25, 0.1834], ["Si", 0.75, 0.0, 0.1834], ["Si", 0.5, 0.75, 0.1834], ["Si", 0.75, 0.5, 0.1834], ["Si", 0.125, 0.125, 0.1375], ["Si", 0.375, 0.375, 0.1375], ["Si", 0.125, 0.625, 0.1375], ["Si", 0.375, 0.875, 0.1375], ["Si", 0.625, 0.125, 0.1375], ["Si", 0.875, 0.375, 0.1375], ["Si", 0.625, 0.625, 0.1375], ["Si", 0.875, 0.875, 0.1375], ["Si", 0.0029, 0.9987, 0.0927], ["Si", 0.2477, 0.2573, 0.0884], ["Si", 0.9988, 0.5035, 0.0885], ["Si", 0.2481, 0.7457, 0.0903], ["Si", 0.5004, 0.9992, 0.0923], ["Si", 0.7498, 0.2535, 0.0922], ["Si", 0.5029, 0.4986, 0.0887], ["Si", 0.7458, 0.7487, 0.092], ["Si", 0.1193, 0.3802, 0.0382], ["Si", 0.3803, 0.1264, 0.0461], ["Si", 0.114, 0.8671, 0.045], ["Si", 0.3789, 0.6278, 0.0428], ["Si", 0.63, 0.3704, 0.0413], ["Si", 0.8852, 0.1336, 0.0497], ["Si", 0.6221, 0.8708, 0.0459], ["Si", 0.868, 0.634, 0.0431], ["Si", 0.9748, 0.2599, 0.992], ["Si", 0.257, 0.9846, 0.0075], ["Si", 0.9525, 0.7913, 0.9946], ["Si", 0.264, 0.4973, 0.9945], ["Si", 0.5483, 0.1985, 0.0001], ["Si", 0.7598, 0.0034, 0.0107], ["Si", 0.4668, 0.7885, 0.9962], ["Si", 0.7757, 0.4826, 0.997], ["O", 0.0403, 0.5055, 0.7772], ["O", 0.5673, 0.5728, 0.4915], ["O", 0.0148, 0.1573, 0.6037], ["O", 0.2472, 0.7009, 0.5055], ["Hf", 0.0295, 0.4804, 0.6335], ["O", 0.5143, 0.2279, 0.9469], ["N", 0.2184, 0.7584, 0.6093], ["O", 0.1576, 0.8683, 0.6975], ["Hf", 0.1938, 0.1499, 0.8322], ["O", 0.7369, 0.9557, 0.6685], ["N", 0.8396, 0.9809, 0.7618], ["O", 0.1186, 0.0666, 0.7784], ["O", 0.4392, 0.477, 0.6579], ["O", 0.525, 0.2523, 0.5838], ["Hf", 0.4706, 0.9371, 0.8074], ["Zr", 0.8355, 0.353, 0.6969], ["Zr", 0.5931, 0.6434, 0.5523], ["Hf", 0.3178, 0.8125, 0.5572], ["Hf", 0.3393, 0.8865, 0.7096], ["Hf", 0.6258, 0.8345, 0.9013], ["Hf", 0.5283, 0.5926, 0.7025], ["O", 0.5827, 0.8327, 0.7641], ["Hf", 0.9349, 0.3191, 0.8839], ["O", 0.4947, 0.7888, 0.5775], ["Hf", 0.0615, 0.7819, 0.6465], ["O", 0.8881, 0.5453, 0.6997], ["O", 0.6609, 0.097, 0.9838], ["N", 0.1493, 0.5757, 0.6783], ["O", 0.736, 0.7576, 0.5961], ["N", 0.7848, 0.6971, 0.7729], ["O", 0.7487, 0.7141, 0.8744], ["O", 0.7427, 0.2734, 0.9016], ["O", 0.0381, 0.6701, 0.8494], ["Hf", 0.2443, 0.4923, 0.5283], ["O", 0.2707, 0.8059, 0.8984], ["Hf", 0.1397, 0.1225, 0.5528], ["O", 0.214, 0.2843, 0.5183], ["O", 0.9271, 0.7949, 0.7029], ["O", 0.4367, 0.0256, 0.7477], ["Hf", 0.9121, 0.6217, 0.8932], ["O", 0.3215, 0.366, 0.9775], ["O", 0.5808, 0.5152, 0.8394], ["Hf", 0.6126, 0.8919, 0.6212], ["O", 0.8795, 0.3772, 0.9855], ["O", 0.465, 0.9358, 0.6606], ["Hf", 0.4024, 0.1076, 0.6281], ["O", 0.5129, 0.3243, 0.756], ["N", 0.0276, 0.3389, 0.6838], ["N", 0.519, 0.7883, 0.8503], ["O", 0.3102, 0.4447, 0.868], ["O", 0.2449, 0.1947, 0.6082], ["O", 0.8991, 0.1424, 0.8512], ["O", 0.5066, 0.5797, 0.7673], ["Zr", 0.1561, 0.4418, 0.7267], ["Hf", 0.787, 0.124, 0.7963], ["O", 0.6551, 0.7161, 0.6793], ["Hf", 0.949, 0.6573, 0.752], ["O", 0.0019, 0.9948, 0.5267], ["O", 0.5205, 0.2986, 0.8655], ["O", 0.7365, 0.7462, 0.5137], ["Hf", 0.1439, 0.5033, 0.8372], ["Hf", 0.651, 0.4384, 0.8949], ["O", 0.2701, 0.649, 0.8399], ["N", 0.6382, 0.5193, 0.5974], ["O", 0.5004, 0.9919, 0.9047], ["O", 0.6173, 0.0781, 0.8238], ["Hf", 0.9419, 0.0342, 0.9071], ["O", 0.1793, 0.4701, 0.5933], ["O", 0.0378, 0.473, 0.8977], ["O", 0.3875, 0.7057, 0.685], ["Hf", 0.3056, 0.9797, 0.9153], ["O", 0.38, 0.8701, 0.4776], ["Hf", 0.3961, 0.2005, 0.733], ["O", 0.4872, 0.2188, 0.6707], ["Hf", 0.3754, 0.3277, 0.9154], ["Hf", 0.7736, 0.5995, 0.6385], ["O", 0.8548, 0.4313, 0.6253], ["Hf", 0.7418, 0.8453, 0.7284], ["Hf", 0.4401, 0.4116, 0.8065], ["O", 0.0921, 0.9796, 0.874], ["O", 0.3222, 0.8337, 0.7769], ["Zr", 0.6161, 0.136, 0.8927], ["O", 0.8751, 0.8843, 0.4777], ["O", 0.7429, 0.5345, 0.9467], ["O", 0.2815, 0.0688, 0.6827], ["O", 0.8236, 0.4684, 0.8649], ["O", 0.2515, 0.2911, 0.706], ["N", 0.752, 0.0124, 0.5768], ["O", 0.7508, 0.9887, 0.9], ["Hf", 0.0216, 0.9528, 0.7414], ["O", 0.9662, 0.7299, 0.945], ["O", 0.3671, 0.436, 0.4821], ["Hf", 0.6226, 0.1317, 0.5464], ["O", 0.9584, 0.9009, 0.6103], ["O", 0.9528, 0.6485, 0.6182], ["O", 0.2601, 0.9884, 0.5599], ["O", 0.3295, 0.2298, 0.7993], ["O", 0.122, 0.1167, 0.4781], ["O", 0.8833, 0.3847, 0.4731], ["Hf", 0.1932, 0.8175, 0.8306], ["Hf", 0.3665, 0.6369, 0.9003], ["N", 0.3677, 0.9, 0.9808], ["O", 0.6692, 0.4607, 0.6868], ["O", 0.9944, 0.0668, 0.685], ["O", 0.077, 0.5181, 0.5012], ["O", 0.4875, 0.495, 0.9223], ["O", 0.5146, 0.0188, 0.5863], ["O", 0.8666, 0.922, 0.979], ["O", 0.309, 0.983, 0.8409], ["O", 0.7563, 0.2257, 0.6519], ["O", 0.2546, 0.5857, 0.9492], ["Hf", 0.2996, 0.5972, 0.6327], ["O", 0.8092, 0.2649, 0.7562], ["Hf", 0.5823, 0.3646, 0.6338], ["Hf", 0.6284, 0.6773, 0.8096], ["Hf", 0.8573, 0.0735, 0.6349], ["O", 0.2733, 0.4629, 0.7806], ["O", 0.2873, 0.1725, 0.8947], ["O", 0.0632, 0.801, 0.7794], ["O", 0.3763, 0.5863, 0.5663], ["Hf", 0.1303, 0.1846, 0.6639], ["O", 0.5427, 0.0472, 0.4967], ["Hf", 0.8554, 0.8753, 0.5531], ["N", 0.9764, 0.1965, 0.9381], ["O", 0.5187, 0.7384, 0.9457], ["O", 0.1835, 0.0365, 0.963], ["O", 0.0874, 0.3054, 0.8403], ["O", 0.7276, 0.2348, 0.5079]]}, "structure_after_r2scan": {"lattice_angstrom": [[10.88, 0.0, 0.0], [0.0, 10.88, 0.0], [0.0, 0.0, 29.668]], "sites_fractional": [["Si", 0.0007, 0.9991, 0.4679], ["Si", 0.2147, 0.2329, 0.4624], ["Si", 0.9917, 0.4797, 0.4579], ["Si", 0.2794, 0.7648, 0.4551], ["Si", 0.4784, 0.9772, 0.4554], ["Si", 0.7792, 0.2809, 0.4599], ["Si", 0.4886, 0.499, 0.4554], ["Si", 0.7762, 0.7778, 0.4604], ["Si", 0.1233, 0.3711, 0.4108], ["Si", 0.3672, 0.1281, 0.4165], ["Si", 0.1236, 0.8767, 0.4178], ["Si", 0.3799, 0.6275, 0.4075], ["Si", 0.6251, 0.3737, 0.4146], ["Si", 0.8794, 0.1251, 0.4177], ["Si", 0.6275, 0.8741, 0.413], ["Si", 0.8786, 0.6278, 0.4163], ["Si", 0.9978, 0.2451, 0.3666], ["Si", 0.2468, 0.0007, 0.3686], ["Si", 0.0025, 0.7511, 0.3686], ["Si", 0.2493, 0.4989, 0.3661], ["Si", 0.499, 0.248, 0.3686], ["Si", 0.7529, 0.0042, 0.3685], ["Si", 0.5056, 0.7532, 0.3647], ["Si", 0.7497, 0.5028, 0.3686], ["Si", 0.125, 0.125, 0.3209], ["Si", 0.375, 0.375, 0.3209], ["Si", 0.125, 0.625, 0.3209], ["Si", 0.375, 0.875, 0.3209], ["Si", 0.625, 0.125, 0.3209], ["Si", 0.875, 0.375, 0.3209], ["Si", 0.625, 0.625, 0.3209], ["Si", 0.875, 0.875, 0.3209], ["Si", 0.0, 0.0, 0.275], ["Si", 0.25, 0.25, 0.275], ["Si", 0.0, 0.5, 0.275], ["Si", 0.25, 0.75, 0.275], ["Si", 0.5, 0.0, 0.275], ["Si", 0.75, 0.25, 0.275], ["Si", 0.5, 0.5, 0.275], ["Si", 0.75, 0.75, 0.275], ["Si", 0.125, 0.375, 0.2292], ["Si", 0.375, 0.125, 0.2292], ["Si", 0.125, 0.875, 0.2292], ["Si", 0.375, 0.625, 0.2292], ["Si", 0.625, 0.375, 0.2292], ["Si", 0.875, 0.125, 0.2292], ["Si", 0.625, 0.875, 0.2292], ["Si", 0.875, 0.625, 0.2292], ["Si", 0.0, 0.25, 0.1834], ["Si", 0.25, 0.0, 0.1834], ["Si", 0.0, 0.75, 0.1834], ["Si", 0.25, 0.5, 0.1834], ["Si", 0.5, 0.25, 0.1834], ["Si", 0.75, 0.0, 0.1834], ["Si", 0.5, 0.75, 0.1834], ["Si", 0.75, 0.5, 0.1834], ["Si", 0.125, 0.125, 0.1375], ["Si", 0.375, 0.375, 0.1375], ["Si", 0.125, 0.625, 0.1375], ["Si", 0.375, 0.875, 0.1375], ["Si", 0.625, 0.125, 0.1375], ["Si", 0.875, 0.375, 0.1375], ["Si", 0.625, 0.625, 0.1375], ["Si", 0.875, 0.875, 0.1375], ["Si", 0.0026, 0.9978, 0.0927], ["Si", 0.2489, 0.2571, 0.0889], ["Si", 0.9987, 0.5027, 0.0886], ["Si", 0.2472, 0.7453, 0.0903], ["Si", 0.5002, 0.9991, 0.0923], ["Si", 0.7499, 0.2534, 0.0925], ["Si", 0.5028, 0.4985, 0.0889], ["Si", 0.7471, 0.7478, 0.0916], ["Si", 0.1185, 0.3773, 0.0389], ["Si", 0.3785, 0.1257, 0.0461], ["Si", 0.1116, 0.8652, 0.0446], ["Si", 0.378, 0.6266, 0.0429], ["Si", 0.6302, 0.37, 0.0412], ["Si", 0.8838, 0.1325, 0.0501], ["Si", 0.6206, 0.8683, 0.0457], ["Si", 0.8693, 0.6324, 0.042], ["Si", 0.9737, 0.2573, 0.993], ["Si", 0.2559, 0.9827, 0.0082], ["Si", 0.9519, 0.7888, 0.9922], ["Si", 0.2609, 0.4963, 0.9958], ["Si", 0.5473, 0.1987, 0.0005], ["Si", 0.758, 0.0022, 0.0116], ["Si", 0.4654, 0.7855, 0.9966], ["Si", 0.7771, 0.4797, 0.9968], ["O", 0.0397, 0.4861, 0.7726], ["O", 0.5705, 0.5755, 0.4912], ["O", 0.0219, 0.1533, 0.6035], ["O", 0.2464, 0.6998, 0.5046], ["Hf", 0.0352, 0.4777, 0.6306], ["O", 0.5127, 0.2301, 0.9475], ["N", 0.2254, 0.7599, 0.6096], ["O", 0.1643, 0.8651, 0.6991], ["Hf", 0.1964, 0.1498, 0.8334], ["O", 0.746, 0.9524, 0.6692], ["N", 0.845, 0.9792, 0.7634], ["O", 0.1297, 0.0553, 0.7804], ["O", 0.4435, 0.476, 0.6587], ["O", 0.5352, 0.2463, 0.5865], ["Hf", 0.4817, 0.9427, 0.8077], ["Zr", 0.846, 0.357, 0.6984], ["Zr", 0.5998, 0.643, 0.5524], ["Hf", 0.3235, 0.8089, 0.5562], ["Hf", 0.3466, 0.8865, 0.7096], ["Hf", 0.6231, 0.8311, 0.9027], ["Hf", 0.5332, 0.5915, 0.7028], ["O", 0.5862, 0.835, 0.764], ["Hf", 0.9325, 0.3149, 0.8872], ["O", 0.4999, 0.7849, 0.5792], ["Hf", 0.0696, 0.7755, 0.6483], ["O", 0.8917, 0.546, 0.7024], ["O", 0.6596, 0.0972, 0.9842], ["N", 0.1537, 0.5775, 0.6747], ["O", 0.7423, 0.7545, 0.5962], ["N", 0.7802, 0.6928, 0.7732], ["O", 0.7396, 0.7059, 0.8743], ["O", 0.7406, 0.271, 0.9059], ["O", 0.9922, 0.6344, 0.8357], ["Hf", 0.247, 0.4934, 0.5265], ["O", 0.2774, 0.8104, 0.8972], ["Hf", 0.1447, 0.1189, 0.5514], ["O", 0.2185, 0.2818, 0.5167], ["O", 0.9347, 0.7903, 0.7076], ["O", 0.4409, 0.028, 0.7483], ["Hf", 0.9009, 0.6127, 0.8916], ["O", 0.32, 0.3679, 0.9772], ["O", 0.5795, 0.5125, 0.8394], ["Hf", 0.6202, 0.8885, 0.6219], ["O", 0.8821, 0.3767, 0.9829], ["O", 0.4759, 0.9375, 0.6626], ["Hf", 0.414, 0.1075, 0.6296], ["O", 0.5155, 0.3254, 0.7574], ["N", 0.0365, 0.339, 0.681], ["N", 0.5182, 0.7923, 0.8502], ["O", 0.3056, 0.4474, 0.8681], ["O", 0.2545, 0.1847, 0.6069], ["O", 0.8975, 0.1403, 0.8534], ["O", 0.5029, 0.5803, 0.7672], ["Zr", 0.1629, 0.4427, 0.7238], ["Hf", 0.7912, 0.1235, 0.7969], ["O", 0.6583, 0.7171, 0.6791], ["Hf", 0.951, 0.6538, 0.76], ["O", 0.003, 0.9957, 0.526], ["O", 0.5187, 0.2967, 0.8666], ["O", 0.7414, 0.7454, 0.5136], ["Hf", 0.1337, 0.4944, 0.8344], ["Hf", 0.6446, 0.4348, 0.8959], ["O", 0.2396, 0.6518, 0.8431], ["N", 0.6418, 0.5207, 0.5993], ["O", 0.5042, 0.991, 0.9077], ["O", 0.6213, 0.0786, 0.8248], ["Hf", 0.9443, 0.0279, 0.9079], ["O", 0.1865, 0.4668, 0.5914], ["O", 0.0331, 0.4721, 0.8984], ["O", 0.3936, 0.7057, 0.6845], ["Hf", 0.3111, 0.9809, 0.9169], ["O", 0.3838, 0.8665, 0.4761], ["Hf", 0.3997, 0.2015, 0.7339], ["O", 0.4935, 0.221, 0.6729], ["Hf", 0.3727, 0.3278, 0.9153], ["Hf", 0.7798, 0.5997, 0.64], ["O", 0.8577, 0.4309, 0.6268], ["Hf", 0.748, 0.8424, 0.7294], ["Hf", 0.4386, 0.4119, 0.807], ["O", 0.096, 0.9805, 0.8731], ["O", 0.3292, 0.8358, 0.7772], ["Zr", 0.6195, 0.1336, 0.8952], ["O", 0.8781, 0.8849, 0.4774], ["O", 0.741, 0.5327, 0.9466], ["O", 0.2884, 0.0667, 0.6827], ["O", 0.8162, 0.4574, 0.8657], ["O", 0.2548, 0.2877, 0.706], ["N", 0.7579, 0.0092, 0.578], ["O", 0.7519, 0.9831, 0.9011], ["Hf", 0.0264, 0.9491, 0.7422], ["O", 0.9628, 0.7367, 0.9405], ["O", 0.3722, 0.436, 0.4819], ["Hf", 0.6276, 0.1257, 0.547], ["O", 0.9661, 0.8953, 0.611], ["O", 0.9575, 0.6463, 0.6184], ["O", 0.2595, 0.9807, 0.5543], ["O", 0.3281, 0.2337, 0.7996], ["O", 0.121, 0.1162, 0.477], ["O", 0.8837, 0.3838, 0.4739], ["Hf", 0.2055, 0.8325, 0.8288], ["Hf", 0.3535, 0.634, 0.9009], ["N", 0.3666, 0.8977, 0.9819], ["O", 0.6742, 0.4602, 0.6881], ["O", 0.0038, 0.0653, 0.6859], ["O", 0.0767, 0.5174, 0.501], ["O", 0.4814, 0.4966, 0.9218], ["O", 0.5184, 0.0138, 0.5867], ["O", 0.8654, 0.9207, 0.9798], ["O", 0.3208, 0.9901, 0.8417], ["O", 0.7669, 0.2241, 0.6538], ["O", 0.246, 0.5869, 0.951], ["Hf", 0.3079, 0.5973, 0.6314], ["O", 0.8187, 0.2619, 0.7566], ["Hf", 0.5913, 0.3638, 0.6353], ["Hf", 0.6244, 0.6763, 0.81], ["Hf", 0.8642, 0.0721, 0.6363], ["O", 0.2725, 0.4661, 0.7805], ["O", 0.2853, 0.1727, 0.8958], ["O", 0.0673, 0.8022, 0.7836], ["O", 0.379, 0.5888, 0.5647], ["Hf", 0.1375, 0.1808, 0.6625], ["O", 0.5458, 0.0408, 0.4976], ["Hf", 0.8626, 0.8732, 0.5538], ["N", 0.9768, 0.1898, 0.9398], ["O", 0.5141, 0.735, 0.946], ["O", 0.1844, 0.0349, 0.9633], ["O", 0.0843, 0.3008, 0.8418], ["O", 0.7282, 0.2315, 0.5078]]}, "definitions": "The barrier for holes is the channel's valence edge less the insulator's, and that for electrons is the insulator's conduction edge less the channel's. By our own rule, the glass's valence edge passes over one filled level for every 20 anions, which in oxides usually puts it 0.2 to 0.7 eV under the highest, and with nitrogen can put it further. Its conduction edge passes over up to as many empty levels that are spread over fewer than ten atoms.", "run_times": ["r²SCAN and HSE06 on the channel's crystal in our DFT code (8 atoms): 26 s on 16 vCPUs (Intel Xeon).", "melt, quench and vibrations of the glass with PET-MAD, 6 runs (99 atoms): 2,649 to 2,935 s each on 4 vCPUs (AMD EPYC).", "r²SCAN relaxation of the glass in our DFT code, 6 runs (99 atoms): 264 to 1,214 s each on 16 vCPUs (AMD EPYC, Intel Xeon).", "levels of the glass in our DFT code, once with HSE06 and twice with dielectric-dependent PBE0, 6 runs (99 atoms): 706 to 851 s each on 16 vCPUs (AMD EPYC, Intel Xeon).", "melt and quench of the insulator on the channel with PET-MAD, 10 runs (216 atoms): 578 to 5,066 s each on 16 vCPUs (AMD EPYC, Intel Xeon).", "r²SCAN relaxation of the stack in our DFT code, 10 runs (216 atoms): 151 to 537 s each on 16 vCPUs (AMD EPYC, Intel Xeon)."]}